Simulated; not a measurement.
{"property": "hyperfine couplings of a paramagnetic defect, as ESR and ENDOR would see them", "host": "α-quartz SiO₂", "formula": "SiO2", "defect": "P on a site of O", "symbol": "P_O", "charge": 0, "spin_S": "1/2", "method": "Every coupling is calculated by DFT, and not measured, in the plane-wave PAW program VASP 6.6.1 (a patched build), with the tensors as in Szász, Hornos, Marsman and Gali (Phys. Rev. B 88, 075202). Each is under its method's name: the screened hybrid HSE06; DD-PBE0, an unscreened hybrid with a share of 1/ε∞ = 0.417 of exact exchange (with ε∞ from r²SCAN in our DFT code); the meta-GGA r²SCAN; or the GGA PBEsol. With less exact exchange a trapped carrier tends to spread further. The cell has 144 sites, on r²SCAN's lattice from our DFT code, with the Γ point alone, a cutoff of 400 eV and the PAW files O, P_GW and Si_GW. The starting structure and the spin came from an earlier search over sites, shapes and spins, in r²SCAN and HSE06 in our DFT code. HSE06 relaxed it at that spin, aiming at forces under 0.05 eV/Å. Each method was then made self-consistent at that one structure and spin, from HSE06's orbitals. The contact term includes VASP's perturbative term for the core's polarisation at O, which VASP finds with a GGA's potential in every method. It leaves out the frozen core's polarisation at P and Si. The calculation is scalar-relativistic, with no spin–orbit coupling, and so has no g shift and no orbital term. It has no vibrations either. Nuclear spins, moments and abundances are from EasySpin's table, after Stone (IAEA INDC(NDS)-0658 and 0650).", "lab_check": "For nuclei other than transition-metal guests' own, the method passed its check against 73 measured couplings of 45 centres: HSE06's median error in a coupling's size was 7%, with 65 within 30%. DD-PBE0's was 7%, r²SCAN's 10% and PBEsol's 19%. HSE06's median error in 16 measured quadrupole couplings' sizes was 8%, and 58 of 71 centres had the point group of their source's model. Signs weren't checked, and many of the measured values were read from abstracts or from others' tables. Another 8 measured centres have no finished calculation.", "known_error": "In tests in HSE06 on a few centres, the largest coupling of the atom with the most spin changed by up to 7% in a cell twice as large (5 centres, in SiC, AlN, Si₃N₄ and HfO₂), by up to 3% with a higher cutoff and finer grids (9 centres), and by under 1% when relaxed further (10). In the first two of those tests, weaker couplings changed by up to 11% and 6%. All of those were at the Γ point. For five more centres in smaller cells of InGaZnO₄, In₂O₃ and ZnO, three of them at a mean-value point, the higher cutoff and finer grids changed none by over 4%. In narrower gaps the spin reaches further, and the errors are larger: for Se⁺ in Si, in PBEsol, 512 sites on a mesh changed the nearest Si's coupling by about 20%, and a weaker one by over a factor of two. Each PAW file was tested on a few small radicals or free ions, against all-electron X2C in PySCF in the same functional, with the coupling's operator by our own code. Each isotope below has VASP's error in a for the worst test with s-like spin, and for the worst with pure p or d spin, whose a comes from polarisation alone, where there was such a test. Those errors are percentages of the all-electron HSE06 value, and a positive one lies on the side away from zero. With p or d spin, much of r²SCAN's and PBEsol's difference from HSE06 in a is this error in the core's treatment, so b and the atoms' spins compare the functionals more fairly. The field gradients weren't tested in that way. Quadrupole couplings of B, Zn, Ga, Ge and In may be somewhat off. Searching 47 defects again, with three times the random moves, found a state that was over 0.1 eV lower at 5 of their 154 stable charges (3%), all in oxides.", "definitions": "Couplings are for H = S·A·I, with the state's whole spin S, and include the sign of the isotope's magnetic moment. The isotropic part a is the contact term. The axial part b is half of the dipolar principal value of largest size, so an axial tensor has a + 2b along its axis and a − b across it. At g = 2, 28.0 MHz splits a line by 1 mT. Vzz is the electric field gradient's principal value of largest size, and η is |Vxx − Vyy|/|Vzz|. In the methods other than HSE06, b and Vzz are from the principal values whose axes lie nearest to HSE06's. An atom's spin is the net spin, in electrons, of all the space that is nearer to it than to any other atom, so a vacancy's is shared among its neighbours. The parts by angular momentum are those within its PAW sphere, which misses much of a diffuse orbital and can take in some of a neighbour's. Places are in Å from the defect's middle. They and the axes are in the Cartesian frame of the primitive cell below. A small v is a vacancy.", "structure_in_HSE06": {"in_words": "One P lies 0.73 Å from a 2-fold site of O, with 2 Si at 2.16 to 2.17 Å.", "atoms_as_element_x_y_z_spin": ["P 0.00 0.00 0.00 0.79", "Si -1.87 0.96 0.50 0.02", "Si 1.00 1.22 -1.48 0.02"]}, "spin_on_all_atoms_by_element": {"HSE06": {"O": 0.16, "P": 0.79, "Si": 0.04}, "DD-PBE0": {"O": 0.15, "P": 0.8, "Si": 0.04}, "r²SCAN": {"O": 0.18, "P": 0.78, "Si": 0.04}, "PBEsol": {"O": 0.2, "P": 0.75, "Si": 0.05}}, "isotopes": {"³¹P": {"I": "1/2", "γ/2π_MHz/T": 17.251, "natural_abundance_percent": 100.0, "tests_on_radicals": {"with s-like spin": {"all_electron_a_in_HSE06_MHz": 1159, "VASP's_error_percent": {"HSE06": 2, "r²SCAN": -4, "PBEsol": 3}}, "with pure p spin": {"all_electron_a_in_HSE06_MHz": 131, "VASP's_error_percent": {"HSE06": 14, "r²SCAN": -21, "PBEsol": 31}}, "VASP's_error_in_b_in_HSE06_percent": -1}}, "²⁹Si": {"I": "1/2", "γ/2π_MHz/T": -8.465, "natural_abundance_percent": 4.6832, "tests_on_radicals": {"with s-like spin": {"all_electron_a_in_HSE06_MHz": -416, "VASP's_error_percent": {"HSE06": 1, "r²SCAN": -5, "PBEsol": 2}}, "with pure p spin": {"all_electron_a_in_HSE06_MHz": -145, "VASP's_error_percent": {"HSE06": 3, "r²SCAN": -15, "PBEsol": 8}}, "VASP's_error_in_b_in_HSE06_percent": -1}}, "¹⁷O": {"I": "5/2", "γ/2π_MHz/T": -5.774, "Q_barn": -0.0256, "natural_abundance_percent": 0.038, "tests_on_radicals": {"with s-like spin": {"all_electron_a_in_HSE06_MHz": -275, "VASP's_error_percent": {"HSE06": 3, "r²SCAN": 15, "PBEsol": 6}}, "with pure p spin": {"all_electron_a_in_HSE06_MHz": -58.8, "VASP's_error_percent": {"HSE06": 5, "r²SCAN": 69, "PBEsol": 19}}, "VASP's_error_in_b_in_HSE06_percent": 2}}}, "about_the_shells": "No symmetry was imposed on the runs. The approximate point group has those of the crystal's operations that keep the nearby atoms within 0.07 Å (0.2 Å in a flexible network, if its bonds match), and the main spins and their couplings within 15%, in HSE06 or on a mesh if one was run. Spins and tensors are averaged over it, since the supercell and its k-point often have less symmetry than the defect. Where they split like nuclei by more than that, the group found is too low. A shell is the nuclei of one element that lie about as far from the defect's middle and whose principal values match within about 5% of the largest, by symmetry or by chance. Its values are their mean, and its place, neighbours and axis are those of one of them. Only the defect's own atoms, those with the most spin and the most strongly coupled are given, and none that lies nearly as close to the defect's image in the next cell. The values are for one frozen structure, whose spin can be gathered on fewer atoms than ESR finds. A real centre that hops or tunnels between like distortions shows their average, and one on another of the host's sites may differ.", "approximate_point_group": "C1", "shells": [{"nucleus": "³¹P", "count": 1, "role": "the defect's own and the one with the most spin in HSE06", "place_Å": "0.00 0.00 0.00", "neighbours": "2 Si at 2.16 to 2.17 Å", "spin_on_each_atom": {"HSE06": 0.791, "DD-PBE0": 0.804, "r²SCAN": 0.784, "PBEsol": 0.753}, "spin_in_its_sphere_in_HSE06": {"s": 0.014, "p": 0.418, "d": 0.002}, "isotropic_a_MHz": {"HSE06": 135, "DD-PBE0": 160, "r²SCAN": 241, "PBEsol": 130}, "axial_b_MHz": {"HSE06": 282, "DD-PBE0": 284, "r²SCAN": 278, "PBEsol": 270}, "principal_values_in_HSE06_MHz": [698, -151, -142], "axis_of_b_in_HSE06": "0.45 0.53 0.72"}, {"nucleus": "²⁹Si", "count": 2, "place_Å": "1.00 1.22 -1.48", "from_the_nearest_atom_with_the_most_spin_Å": 2.17, "neighbours": "3 O at 1.61 to 1.62 Å and 1 P at 2.17 Å", "spin_on_each_atom": {"HSE06": 0.021, "DD-PBE0": 0.02, "r²SCAN": 0.018, "PBEsol": 0.023}, "spin_in_its_sphere_in_HSE06": {"s": -0.004, "p": -0.004, "d": 0.004}, "isotropic_a_MHz": {"HSE06": 32.1, "DD-PBE0": 33.6, "r²SCAN": 31.2, "PBEsol": 29.5}, "axial_b_MHz": {"HSE06": -1.06, "DD-PBE0": -1.07, "r²SCAN": -1.07, "PBEsol": -1.04}, "principal_values_in_HSE06_MHz": [34.1, 32.3, 30.0]}, {"nucleus": "¹⁷O", "count": 1, "place_Å": "0.98 0.00 2.93", "from_the_nearest_atom_with_the_most_spin_Å": 3.08, "neighbours": "2 Si at 1.61 Å", "spin_on_each_atom": {"HSE06": 0.026, "DD-PBE0": 0.025, "r²SCAN": 0.027, "PBEsol": 0.029}, "spin_in_its_sphere_in_HSE06": {"s": 0.002, "p": 0.011}, "isotropic_a_MHz": {"HSE06": -13.4, "DD-PBE0": -13.6, "r²SCAN": -15.2, "PBEsol": -13.4}, "core's_part_of_a_in_HSE06_MHz": 1.77, "axial_b_MHz": {"HSE06": -2.63, "DD-PBE0": -2.48, "r²SCAN": -3.05, "PBEsol": -3.02}, "principal_values_in_HSE06_MHz": [-18.7, -10.8, -10.8], "axis_of_b_in_HSE06": "0.37 -0.25 0.90", "quadrupole_coupling_eQVzz/h_MHz": {"HSE06": -5.6, "DD-PBE0": -5.7, "r²SCAN": -5.35, "PBEsol": -5.29}, "η_in_HSE06": 0.16}, {"nucleus": "¹⁷O", "count": 1, "place_Å": "-0.22 -2.89 -0.61", "from_the_nearest_atom_with_the_most_spin_Å": 2.97, "neighbours": "2 Si at 1.61 Å", "spin_on_each_atom": {"HSE06": 0.019, "DD-PBE0": 0.018, "r²SCAN": 0.02, "PBEsol": 0.022}, "spin_in_its_sphere_in_HSE06": {"s": 0.001, "p": 0.009}, "isotropic_a_MHz": {"HSE06": -10.4, "DD-PBE0": -10.5, "r²SCAN": -11.6, "PBEsol": -10.2}, "core's_part_of_a_in_HSE06_MHz": 1.43, "axial_b_MHz": {"HSE06": -2.18, "DD-PBE0": -2.05, "r²SCAN": -2.47, "PBEsol": -2.52}, "principal_values_in_HSE06_MHz": [-14.7, -8.19, -8.16], "axis_of_b_in_HSE06": "0.01 1.00 0.07", "quadrupole_coupling_eQVzz/h_MHz": {"HSE06": -5.58, "DD-PBE0": -5.68, "r²SCAN": -5.34, "PBEsol": -5.27}, "η_in_HSE06": 0.12}, {"nucleus": "¹⁷O", "count": 1, "place_Å": "1.12 0.25 -2.78", "from_the_nearest_atom_with_the_most_spin_Å": 3.01, "neighbours": "2 Si at 1.61 to 1.62 Å", "spin_on_each_atom": {"HSE06": 0.021, "DD-PBE0": 0.02, "r²SCAN": 0.024, "PBEsol": 0.026}, "spin_in_its_sphere_in_HSE06": {"s": 0.001, "p": 0.013}, "isotropic_a_MHz": {"HSE06": -7.76, "DD-PBE0": -8.21, "r²SCAN": -9.07, "PBEsol": -6.97}, "core's_part_of_a_in_HSE06_MHz": 2.21, "axial_b_MHz": {"HSE06": -3.1, "DD-PBE0": -2.85, "r²SCAN": -3.65, "PBEsol": -3.71}, "principal_values_in_HSE06_MHz": [-14.0, -4.71, -4.6], "axis_of_b_in_HSE06": "-0.66 -0.36 0.67", "quadrupole_coupling_eQVzz/h_MHz": {"HSE06": -5.02, "DD-PBE0": -5.13, "r²SCAN": -4.77, "PBEsol": -4.7}, "η_in_HSE06": 0.26}, {"nucleus": "¹⁷O", "count": 1, "place_Å": "-2.15 -1.69 -1.95", "from_the_nearest_atom_with_the_most_spin_Å": 3.35, "neighbours": "2 Si at 1.61 to 1.62 Å", "spin_on_each_atom": {"HSE06": 0.021, "DD-PBE0": 0.021, "r²SCAN": 0.022, "PBEsol": 0.023}, "spin_in_its_sphere_in_HSE06": {"s": 0.001, "p": 0.007}, "isotropic_a_MHz": {"HSE06": -9.36, "DD-PBE0": -9.38, "r²SCAN": -11.3, "PBEsol": -9.39}, "core's_part_of_a_in_HSE06_MHz": 1.01, "axial_b_MHz": {"HSE06": -1.63, "DD-PBE0": -1.56, "r²SCAN": -1.92, "PBEsol": -1.78}, "principal_values_in_HSE06_MHz": [-12.6, -7.74, -7.71], "axis_of_b_in_HSE06": "0.57 0.66 0.49", "quadrupole_coupling_eQVzz/h_MHz": {"HSE06": -5.45, "DD-PBE0": -5.54, "r²SCAN": -5.19, "PBEsol": -5.16}, "η_in_HSE06": 0.25}, {"nucleus": "¹⁷O", "count": 1, "place_Å": "-1.67 2.08 1.63", "from_the_nearest_atom_with_the_most_spin_Å": 3.13, "neighbours": "2 Si at 1.61 Å", "spin_on_each_atom": {"HSE06": 0.023, "DD-PBE0": 0.021, "r²SCAN": 0.025, "PBEsol": 0.027}, "spin_in_its_sphere_in_HSE06": {"s": 0.001, "p": 0.016}, "isotropic_a_MHz": {"HSE06": -4.08, "DD-PBE0": -4.8, "r²SCAN": -5.01, "PBEsol": -2.98}, "core's_part_of_a_in_HSE06_MHz": 2.74, "axial_b_MHz": {"HSE06": -3.56, "DD-PBE0": -3.32, "r²SCAN": -4.09, "PBEsol": -4.13}, "principal_values_in_HSE06_MHz": [-11.2, -0.53, -0.5], "axis_of_b_in_HSE06": "0.80 -0.51 -0.32", "quadrupole_coupling_eQVzz/h_MHz": {"HSE06": -5.14, "DD-PBE0": -5.25, "r²SCAN": -4.87, "PBEsol": -4.84}, "η_in_HSE06": 0.26}, {"nucleus": "¹⁷O", "count": 1, "place_Å": "2.46 1.49 -0.81", "from_the_nearest_atom_with_the_most_spin_Å": 2.99, "neighbours": "2 Si at 1.62 Å", "spin_on_each_atom": {"HSE06": 0.021, "DD-PBE0": 0.019, "r²SCAN": 0.023, "PBEsol": 0.025}, "spin_in_its_sphere_in_HSE06": {"s": 0.001, "p": 0.014}, "isotropic_a_MHz": {"HSE06": -3.7, "DD-PBE0": -4.33, "r²SCAN": -4.42, "PBEsol": -2.67}, "core's_part_of_a_in_HSE06_MHz": 2.5, "axial_b_MHz": {"HSE06": -3.4, "DD-PBE0": -3.17, "r²SCAN": -3.93, "PBEsol": -3.89}, "principal_values_in_HSE06_MHz": [-10.5, -0.4, -0.19], "axis_of_b_in_HSE06": "0.78 0.13 -0.61", "quadrupole_coupling_eQVzz/h_MHz": {"HSE06": -5.11, "DD-PBE0": -5.22, "r²SCAN": -4.87, "PBEsol": -4.81}, "η_in_HSE06": 0.24}], "agreement_between_methods": {"about": "Each is against HSE06. The overlap is 1 − Σ|s − s′|/Σ(|s| + |s′|) over all atoms, and is 1 where their spins are the same. The counts and the mean are over the shells above that have a principal value of 5 MHz or more in HSE06, and the mean is of the changes' sizes, in the principal value whose axis lies nearest to that of HSE06's largest.", "DD-PBE0": {"overlap_of_the_atoms'_spins": 0.99, "shells_with_the_same_sign_of_a": "8 of 8", "same_strongest_shell": true, "mean_change_in_the_largest_principal_value_percent": 2}, "r²SCAN": {"overlap_of_the_atoms'_spins": 0.99, "shells_with_the_same_sign_of_a": "8 of 8", "same_strongest_shell": true, "mean_change_in_the_largest_principal_value_percent": 14}, "PBEsol": {"overlap_of_the_atoms'_spins": 0.96, "shells_with_the_same_sign_of_a": "8 of 8", "same_strongest_shell": true, "mean_change_in_the_largest_principal_value_percent": 3}}, "host_crystal": {"space_group": "P3_221", "primitive_cell_Å": ["4.9192 0.0000 0.0000", "-2.4596 4.2602 0.0000", "0.0000 0.0000 5.4160"], "supercell_matrix": [[-2, 1, 0], [-2, -3, 0], [2, 1, 2]], "nearest_image_Å": 13}, "run_times": ["a rough start in PBEsol or PBEsol+U, an HSE06 relaxation, and the couplings in HSE06 and then in the three other methods, in VASP (144 atoms): 4,351 s on 16 vCPUs (Intel Xeon)."]}